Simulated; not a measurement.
{"formula": "MnScInS3", "space_group": "Pnma", "property": "magnetic ordering temperature, exchange couplings and magnons", "method": {"name": "r²SCAN linear response, with a classical Monte Carlo", "program": "The DFT code and UppASD 6.0.2", "known_error": "On insulators it came within a fifth of the measured ordering temperature for 10 of 16 in our first test, but within a quarter for only 3 of 11 in a second, where it gave 0.5 to 5 times the measured one."}, "notes": ["The spins are turned slightly, with all the electrons free to relax, and the energy is mapped on E = −Σ J e·e over pairs of unit vectors, so a positive J favours parallel spins.", "The response is on a k-mesh of 24 points, with 492 empty bands and a smearing of 0.05 eV.", "The Curie–Weiss temperature is much rougher than an ordering temperature, and can have the wrong sign where couplings compete.", "A coupling's neighbours are the number of such pairs that an atom of its first site has, on average.", "With the same couplings, quantum spins S would have mean-field and Curie–Weiss temperatures (S + 1)/S times as large as these classical ones.", "For Cr, Mn, Fe and Ni, r²SCAN's couplings are about 1.1 to 1.7 times too strong (judging by Alaei et al., arXiv:2504.15764). Classical spins order too low, which partly hides that in the temperature.", "The remaining notes are on the crystal's structure and ground state.", "r²SCAN can choose the wrong magnetic order, or give one to a crystal that really has none."], "caution": "Some of these results are doubtful; see the notes after them.", "values": {"neel_temperature_K": 99, "mean_field_temperature_K": 290, "curie_weiss_temperature_K": -361, "model_keeps_the_order": true, "magnon_bandwidth_meV": 33, "mean_spins_with_what_they_induce_μB": {"Mn": 4.86}, "chief_couplings": [{"pair": "Mn–Mn", "distance_Å": 3.74, "neighbours": 2, "spins": "opposed", "J_meV": -31.3}, {"pair": "Mn–Mn", "distance_Å": 6.65, "neighbours": 2, "spins": "half opposed", "J_meV": -4.1}, {"pair": "Mn–Mn", "distance_Å": 6.77, "neighbours": 4, "spins": "opposed", "J_meV": -3.4}, {"pair": "Mn–Mn", "distance_Å": 7.86, "neighbours": 4, "spins": "half opposed", "J_meV": -0.7}, {"pair": "Mn–Mn", "distance_Å": 8.11, "neighbours": 2, "spins": "half opposed", "J_meV": -1.7}]}, "structure": {"cell": {"a": 8.94, "b": 3.739, "c": 15.248}, "sites": [["Mn", "4c", 0.2303, 0.25, 0.1369], ["Sc", "4c", 0.3436, 0.25, 0.4387], ["In", "4c", -0.0031, 0.25, 0.6644], ["S", "4c", 0.2067, 0.25, 0.2927], ["S", "4c", 0.3259, 0.25, 0.9894], ["S", "4c", 0.4569, 0.25, 0.6017]], "relaxed_in": "r²SCAN", "starting_structure": "a calculated one from the Open Quantum Materials Database"}, "ground_state": {"method": "r²SCAN", "program": "dft", "energy_above_hull_meV_per_atom": 79, "magnetic_order": "antiferromagnetic"}, "notes_on_the_results": {"notes": ["In this calculation it is an insulator.", "All of one atom's couplings add up to: Mn +74.9 meV. In such a sum each counts as positive where it favours this order. The model fades them out between 7 and 14 Å, and each sum is of the faded ones, though the chief couplings are given whole. In the model, parallel spins lie 84 meV per spin above this order, with the structure held.", "In the model this order is stable against every small turn, so no spiral, canting or other order lies lower.", "In one direction its order has next to no stiffness, since its layers or chains are hardly coupled or since couplings cancel, and a lone layer or chain of such spins never quite orders. So the Monte Carlo's figure is only an estimate: the temperature at which the order spreads across the finite sample that was simulated, or across one of its layers. Whether and where the real crystal orders would depend on its anisotropy and on quantum fluctuations, which are left out.", "The magnons are from linear spin-wave theory without anisotropy, and the lowest branch's long waves travel at up to 14 km/s. Another branch, with little or no gap, reaches 18 km/s, by the same theory in our own scripts. The second is taken as the magnons' speed. But the long waves depend too much on distant couplings for that to be given as a value.", "The remaining notes are on the crystal's structure and ground state.", "Without a U, the gap in r²SCAN of a compound with moments on an open d shell can be several times too narrow."]}, "run_times": {"this_property": ["r²SCAN single point (48 atoms, 18 k-points, spin-polarised, light settings): 17 s on 16 vCPUs (AMD EPYC).", "r²SCAN single point with exchange couplings (48 atoms, 24 k-points, spin-polarised): 22 min on 32 vCPUs (Intel Xeon).", "UppASD, classical Heisenberg Monte Carlo temperature scan with the model's ground state and spin waves (8 spins and 352 couplings per cell, supercells of some thousands of spins): 54 s on 16 vCPUs (AMD EPYC).", "Together these used 12 vCPU-hours."]}}